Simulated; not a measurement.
{"formula": "Tl2Ni(SO4)2·6H2O", "space_group": "P2_1/c", "property": "orbital make-up of the electronic states", "method": {"name": "r²SCAN+U (U = 2.4 eV on Ni), with Löwdin's projections of the states", "program": "our DFT code", "known_error": "In our tests on eleven compounds of Cr to Ni, VASP's U, which acts on other orbitals than our DFT code's, gave the d states 1 to 9 points more of the valence edge, in one made the lowest empty state another band's, and moved the d states' centre up by up to 0.4 eV and the anion's p down by up to 0.6 in the five where those were compared, while another choice of orbitals often changes a share by 10 to 60% of itself."}, "notes": ["Our DFT code projects the states on free atoms' orbitals, made orthogonal by Löwdin's method, and our own script averages over energy, so counts and shares are approximate.", "A shell's centre is the mean energy of the middle 80% of its filled states, over all its element's atoms, and its marks are the means around their 10% and 90% points. Its count includes its share of the bonds, so a formally empty shell has one too.", "What a shell has below the lowest energy that is counted, as in the 2s bands of N, O and F, is left out, so its count can be short.", "Energies are from the valence-band top, and states are counted down to −12 eV, or −17 for Tl 6s. A shell may have gaps between its marks, so its centre is a mean and needn't be a level. Weight in a distant band can pull a mark far out, and the centre too.", "The U lowers the filled states of the shell that it acts on and raises the empty ones, so these figures depend on its size.", "The shares of the highest filled and the lowest empty state are means over any states that are degenerate with them. Those within 0.3 eV can differ, since a flatter band nearby can outweigh that state.", "The rest of the states lies in shells that aren't named, such as most elements' outer s, or in no orbital, as between the atoms. Most metals' empty p shells aren't projected on, so their neighbours' counts and shares take in part of that weight.", "These states are calculated without spin–orbit coupling, which would split Tl 6p.", "The remaining notes are on the crystal's structure and ground state.", "In our tests on oxides of divalent Mn or Ni, the gap in r²SCAN with a U was mostly too narrow, by up to 1.8 eV.", "With spin–orbit coupling a gap in r²SCAN+U is usually too narrow, so it needn't be nearer the real one than the gap without.", "r²SCAN+U can choose the wrong magnetic order, or give one to a crystal that really has none."], "caution": "The crystal's structure or ground state is in some doubt; see the notes after the results.", "values": {"filled_shells": {"Tl 6s": {"electrons_per_atom": 2.0, "centre_eV": -2.24, "lower_mark_eV": -4.2, "upper_mark_eV": -0.2}, "Tl 6p": {"electrons_per_atom": 0.4, "centre_eV": -2.98, "lower_mark_eV": -7.3, "upper_mark_eV": -0.9}, "Ni 3d": {"electrons_per_atom": 8.2, "centre_eV": -1.83, "lower_mark_eV": -4.8, "upper_mark_eV": -0.5}, "H 1s": {"electrons_per_atom": 0.4, "centre_eV": -7.13, "lower_mark_eV": -8.4, "upper_mark_eV": -4.3}, "S 3p": {"electrons_per_atom": 1.2, "centre_eV": -5.91, "lower_mark_eV": -7.2, "upper_mark_eV": -4.1}, "O 2p": {"electrons_per_atom": 5.0, "centre_eV": -3.32, "lower_mark_eV": -7.3, "upper_mark_eV": -0.5}}, "shares_within_0.3_eV_of_the_valence_band_top_percent": {"O 2p": 75, "Tl 6s": 14, "Ni 3d": 9, "the rest": 2}, "shares_within_0.3_eV_of_the_conduction_band_bottom_percent": {"Ni 3d": 80, "O 2p": 8, "Tl 6p": 7, "H 1s": 1, "the rest": 5}, "shares_of_the_highest_filled_state_percent": {"O 2p": 70, "Tl 6s": 15, "Ni 3d": 13, "the rest": 2}, "shares_of_the_lowest_empty_state_percent": {"Ni 3d": 72, "Tl 6p": 15, "O 2p": 5, "H 1s": 1, "the rest": 6}, "other_spins_edge_below_the_valence_band_top_eV": 0.04, "other_spins_edge_above_the_conduction_band_bottom_eV": 0.29, "top_and_bottom_have_opposite_spins": true}, "structure": {"cell": {"a": 6.211, "b": 12.309, "c": 9.095, "beta": 106.15}, "sites": [["Tl", "4e", 0.3494, 0.1497, 0.634], ["Ni", "2a", 0, 0, 0], ["H", "4e", -0.004, 0.1867, 0.8566], ["H", "4e", 0.0704, 0.5964, 0.7701], ["H", "4e", 0.0885, 0.1243, 0.2463], ["H", "4e", 0.3181, 0.0913, 0.2139], ["H", "4e", 0.3212, 0.6433, 0.5254], ["H", "4e", 0.3399, 0.5565, 0.4054], ["S", "4e", 0.2661, 0.6346, 0.0925], ["O", "4e", 0.0278, 0.1114, 0.8333], ["O", "4e", 0.0532, 0.6743, 0.1186], ["O", "4e", 0.161, 0.1109, 0.1652], ["O", "4e", 0.2198, 0.5669, 0.9531], ["O", "4e", 0.3007, 0.5654, 0.5018], ["O", "4e", 0.3903, 0.5674, 0.2253], ["O", "4e", 0.4082, 0.7287, 0.0786]], "relaxed_in": "r²SCAN+U (U = 2.4 eV on Ni)", "starting_structure": "a calculated one from the Materials Project"}, "ground_state": {"method": "r²SCAN+U", "program": "our DFT code", "energy_above_hull_meV_per_atom": 0, "magnetic_order": "ferromagnetic", "kind_of_order_is_decided_in_this_method": false}, "notes_on_the_results": {"notes": ["The remaining notes are on the crystal's structure and ground state.", "The magnetic order is undecided, since the lowest states are too close to rank with confidence.", "The gap depends on the order: in r²SCAN+U and on the same k-points, another state, with opposed spins and no net moment, has a gap that is 0.08 eV wider.", "The ground state's band edges weren't searched for again with spin–orbit coupling, so its gap with that may be too wide."]}, "run_times": {"this_property": ["Our DFT code, r²SCAN+U single point with density of states (62 atoms, 45 k-points, 350-point k-mesh for the density of states, spin-polarised): 4.7 min on 16 vCPUs (AMD EPYC)."]}}